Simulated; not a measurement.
{"formula": "UPu4O10", "space_group": "I4/m", "property": "magnetic ground state among collinear orders", "method": {"name": "r²SCAN+U (U = 1 eV on uranium and 1 eV on Pu)", "program": "dft", "known_error": "Our tests don't give its error for the magnetic order of a compound of Np or Pu, and it can choose the wrong order, or give one to a crystal that really has none."}, "notes": ["The moments are spins alone, and a site's is that within a sphere whose radius is about 0.4 of its atom's shortest bond.", "A label such as O1 counts that element's sites, in the structure's order.", "The values with spin–orbit coupling rest on a further run, with no atom moved and the spins started along c. All the others leave it out. A small change in an actinide's spin doesn't show that the coupling matters little.", "The moments on uranium and plutonium are the spins alone, without the orbital moment, which opposes the spin and is usually as large or larger. The real moments on uranium and plutonium, and their order, may be quite different, or they may vanish.", "In our tests on UO₂, CeO₂ and CeF₃, the gap in r²SCAN+U was about 1 to 3 eV too narrow (against the measured gaps in Chen and Kaltsoyannis, J. Phys. Chem. C 126, 11426, 2022; Lukens et al., Chemical Science, 2023; and Itoh et al., Journal of Luminescence, 2009)."], "caution": "Some of these results are doubtful; see the notes after them.", "structure": {"cell": {"a": 8.568, "c": 5.421}, "sites": [["U", "2a", 0, 0, 0], ["Pu", "8h", 0.1997, 0.4004, 0], ["O", "4d", 0, 0.5, 0.25], ["O", "16i", 0.1004, 0.1991, 0.2493]], "relaxed_in": "r²SCAN+U (U = 1 eV on uranium and 1 eV on Pu)", "starting_structure": "a calculated one from the Alexandria database"}, "values": {"magnetic_order": "ferromagnetic", "kind_of_order_is_decided_in_this_method": true, "net_moment_μB_per_formula_unit": 18.0, "magnetisation_T": 1.05, "site_moments_μB": {"U": 1.52, "Pu": 3.71, "O1": -0.04, "O2": -0.04}, "with_spin_orbit": {"sizes_of_spin_moments_μB": {"U": 1.39, "Pu": 3.55}, "net_spin_moment_μB_per_formula_unit": 17.26}, "without_it_on_the_same_k_points": {"sizes_of_spin_moments_μB": {"U": 1.52, "Pu": 3.71}, "net_spin_moment_μB_per_formula_unit": 18.0}}, "ground_state": {"method": "r²SCAN+U", "program": "dft", "energy_above_hull_meV_per_atom": 2}, "notes_on_the_results": {"notes": ["By their coarse meshes of k-points, the list's energies can be several meV off.", "This is the lowest state found from 35 collinear starts. The list's distances and energies, per U or Pu atom, are from rougher runs with fewer k-points, on the structure relaxed from parallel spins. With the two compared states relaxed and with the full k-points, the best other state lies 4.6 meV per U or Pu atom higher. The list leaves out further states, from +2.2 up. In the list, the state at +26 is a metal.", "An order of the f orbitals strains the crystal by up to 0.3% and shifts atoms by up to 0.05 Å, which is averaged out in the structure that is given. Before that averaging, Pu has 8 O at 2.32 to 2.39 Å; U has 8 O at 2.32 to 2.36 Å.", "The electrons with a U may settle in several states, and this is the lowest that a search found in this cell. The orbitals with a U have less symmetry than the starting structure, and the atoms were free to follow."]}}